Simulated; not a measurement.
{"formula": "BaAgSb", "space_group": "P6_3/mmc", "property": "point defect", "of": {"defect": "interstitial Ag"}, "method": {"name": "r²SCAN+rVV10 supercell at one k-point, searched from several starting structures in PBEsol, corrected for its size, and set against HSE06's band edges", "program": "VASP 6.6.1, with our DFT code for the band edges and the permittivity, and pydefect 0.10.1 for the correction", "known_error": "This sort of defect wasn't checked systematically, but donors' levels deeper than 0.1 eV were 0.4 eV from measured ones on average, and anion vacancies' 0.6 eV; formation energies were 0.5 eV off for Schottky and Frenkel pairs, nearly all in halides, and a like calculation of neutral oxygen vacancies was 0.8 eV off."}, "notes": ["Charges from +3 to −3 were calculated, in a supercell of 48 atoms whose images lie 9.7 Å apart. There, at one mean-value k-point, away from Γ, VASP relaxed 19 defect structures with PBEsol, and then, with r²SCAN+rVV10, the best at each charge that the defect held. A relaxation stops, often at its first step in the second functional, once it is predicted to gain under 4 meV more in the first or 8 meV in the second, and that gain is counted. One that runs out of steps may have up to 50 meV left. The size correction (after Kumagai and Oba) uses a static permittivity of 19 to 20 by axis.", "Where Ag has a partly filled d or f shell, its levels are less sure, since r²SCAN misplaces such a shell.", "The remaining notes are on the crystal's structure and ground state.", "With spin–orbit coupling a gap in r²SCAN+rVV10 is usually too narrow, so it needn't be nearer the real one than the gap without."], "caution": "Some of these results are doubtful; see the notes after them.", "structure": {"cell": {"a": 4.843, "c": 9.202}, "sites": [["Ba", "2a", 0, 0, 0], ["Ag", "2c", "1/3", "2/3", 0.25], ["Sb", "2d", "1/3", "2/3", 0.75]], "relaxed_in": "r²SCAN+rVV10", "starting_structure": "a calculated one from the Materials Project"}, "values": {"host_band_gap_eV": 0.51, "stable_charges": [1, -1], "transition_levels": [{"charges": "+1/-1", "above_valence_band_eV": 0.35, "below_conduction_band_eV": 0.15}], "formation_energy_with_fermi_level_at_valence_band_top_eV": {"+2": 2.3, "+1": 1.5, "-1": 2.21, "-2": 3.07, "-3": 4.08}, "formation_energy_with_fermi_level_in_mid_gap_eV": 1.76, "growth_for_these_energies": {"favours_the_defect": "most", "chemical_potentials_from_elements_at_0_K_eV": {"Ag": 0.0}, "in_equilibrium_with": ["elemental Ag"]}, "opposite_growth": {"chemical_potentials_from_elements_at_0_K_eV": {"Ag": -0.33}, "in_equilibrium_with": ["solid Ba₅Sb₄ from the Materials Project", "solid Ba₃Sb₄ (structure by analogy)"], "adds_to_formation_energy_eV": 0.33}}, "ground_state": {"method": "r²SCAN+rVV10", "program": "our DFT code", "energy_above_hull_meV_per_atom": 0, "magnetic_order": "none"}, "notes_on_the_results": {"notes": ["Aligned by the mean electrostatic potential, HSE06's valence-band top lies 0.17 eV below r²SCAN+rVV10's, and its conduction-band bottom 0.16 eV above r²SCAN+rVV10's, whose gap is 0.18 eV with the supercell's settings. These values leave out spin–orbit coupling, which narrows the ground state's gap by 0.16 eV. Unless it is said below, a deep level stays put while those edges move, so its depth changes by that edge's shift.", "The level (+1/−1) takes more than one electron at once (negative U), and there the charge 0 lies 0.14 eV higher by a hydrogen-like estimate.", "At a charge of +1, it has 1 Ag at 2.66 Å, 4 Sb at 2.92 to 3.05 Å and 3 Ba at 3.17 Å, and one Ag atom has moved 1.3 Å away from it. At a charge of −1, it has 1 Sb at 2.62 Å, 3 Ag at 2.69 to 3.17 Å and 3 Ba at 3.09 to 3.16 Å, and one Sb atom has moved 1.1 Å away from it.", "With the Fermi level at the valence-band top, the formation energy is 3.97 eV at a charge of +3. By these runs that charge is never stable, and in a larger cell the defect may not keep it.", "At a charge of +2, −2 and −3, where it isn't stable, the last carriers may be the band's own, which only so small a cell holds near the defect. Only its likeliest places were calculated, so a lower one may have been missed. Only the nearest neighbours are listed, so longer bonds may be left out.", "The remaining notes are on the crystal's structure and ground state.", "In r²SCAN+rVV10, a gap as narrow as this crystal's is often half the real one, or less."]}, "run_times": {"this_property": ["Our DFT code, r²SCAN single point, 2 runs (6 atoms): 6 s (75 k-points) and 8 s (256 k-points) on 4 vCPUs (AMD EPYC).", "Our DFT code, r²SCAN single point with band energies, 4 runs (6 atoms): from 5 s (144 k-points, bands at 4 k-points) to 11 s (196 k-points, bands at 84 k-points) on 4 vCPUs (AMD EPYC), summing to 30 s.", "Our DFT code, HSE06 single point (6 atoms, 108 k-points): 20 s on 16 vCPUs (AMD EPYC).", "Our DFT code, r²SCAN DFPT Γ-point phonons, permittivity and Born charges with their ground state (6 atoms, 196 k-points, 726-point k-mesh for the density and further k-points of its own for the field's response): 65 s on 16 vCPUs (AMD EPYC).", "pydefect, finite-size charge corrections, 27 runs: 2 to 3 s each on 4 vCPUs, summing to 58 s.", "Its runs, timed or not, include those on the perfect crystal, and any on an element, but not those behind its hull of competing phases."]}}